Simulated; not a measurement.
{"formula": "NaSr3IrO6", "space_group": "R-3c", "property": "electric field gradients and quadrupole couplings", "method": {"name": "r²SCAN", "program": "dft", "known_error": "These runs use the DFT code's usual PAW data, as the ground state did."}, "notes": ["The gradients are for atoms at rest. Vzz is the tensor's principal value of largest size. A coupling is the size of eQVzz/h, for the isotope's tabulated quadrupole moment Q (Stone, IAEA, INDC(NDS)-0833, 2021).", "Spin–orbit coupling is left out, which can move the gradients at and beside Ir. In our tests it moved some heavy elements' by next to nothing, and Bi's in Bi₂Se₃ by over half.", "The gradient at Ir depends on how its open d shell is filled, which spin–orbit coupling, left out here, can change. In our tests on four salts of Fe with nearly degenerate d orbitals, the splittings were mostly 1.6 to 3 times too large.", "The remaining notes are on the crystal's structure and ground state.", "The magnetic orders were compared without spin–orbit coupling, which is strong on Ir, and can change which is lowest.", "r²SCAN can choose the wrong magnetic order, or give one to a crystal that really has none."], "caution": "The crystal's structure or ground state is in some doubt; see the notes after the results.", "values": {"sites": {"Na": {"Vzz_1e21_V_per_m2": -1.62, "asymmetry": 0.21, "isotope": "23Na", "quadrupole_coupling_size_MHz": 4.08, "highest_NQR_line_MHz": 2.05}, "Sr": {"Vzz_1e21_V_per_m2": -6.47, "asymmetry": 0.43, "isotope": "87Sr", "quadrupole_coupling_size_MHz": 47.7, "highest_NQR_line_MHz": 7.83}, "Ir": {"Vzz_1e21_V_per_m2": 23.6, "asymmetry": 0.13, "Vzz_axis": "at 13° to its shortest bond (to O)", "isotope": "191Ir", "quadrupole_coupling_size_MHz": 465, "highest_NQR_line_MHz": 233}, "O": {"Vzz_1e21_V_per_m2": 9.11, "asymmetry": 0.43, "isotope": "17O", "quadrupole_coupling_size_MHz": 5.64, "highest_NQR_line_MHz": 1.63}}}, "structure": {"cell": {"a": 9.638, "c": 11.53}, "sites": [["Na", "6a", 0, 0, 0.25], ["Sr", "18e", 0.3581, 0, 0.25], ["Ir", "6b", 0, 0, 0], ["O", "36f", 0.0228, 0.1783, 0.3998]], "relaxed_in": "r²SCAN", "starting_structure": "a measured one from the Crystallography Open Database"}, "ground_state": {"method": "r²SCAN", "program": "dft", "energy_above_hull_meV_per_atom": 0, "magnetic_order": "antiferromagnetic", "kind_of_order_is_decided_in_this_method": false}, "notes_on_the_results": {"notes": ["Among the atoms of Ir, Vzz lies along 2 different directions.", "By Löwdin's projections in the DFT code, Ir's d orbitals hold 6.81 electrons, and dxy + dx²−y² − (dxz + dyz)/2 − dz² is +0.46, with z along the axis of Vzz. These counts move charge from anions to cations, so they compare only between sites with like neighbours, and to about 0.03 electron. A positive imbalance makes Vzz more positive, but uneven p orbitals, which aren't counted, often outweigh it.", "The gradient at Ir is less sure than the known error says.", "The gradients are those of the magnetic state, whose order, uneven filling of the orbitals or slight distortion can give a site a gradient or an asymmetry that the structure's symmetry forbids. Where it makes a site's atoms differ, the largest is given. Vzz runs from −6.47 to −4.91 at Sr and from +6.60 to +9.11 at O. An NQR line leaves out the hyperfine field of that order, which would split it.", "The remaining notes are on the crystal's structure and ground state.", "In its magnetic order, a distortion strains the crystal by up to 1.0% and shifts atoms by up to 0.05 Å, which is averaged out in the structure that is given.", "The ground state's band edges weren't searched for again with spin–orbit coupling, so its gap with that may be too wide.", "Without a U, the gap in r²SCAN of a compound with moments on an open d shell can be several times too narrow.", "By the formula's charges, its Ir has four 5d electrons, and in an octahedron spin–orbit coupling usually leaves such an ion with no moment (J = 0). So the real crystal may well have no moments on Ir, and no order of them. In our tests K₂OsBr₆ and Ba₂YIrO₆ kept their moments even with the coupling, though both are really non-magnetic (Warzanowski et al., doi:10.1103/PhysRevB.108.125120, 2023; and Hammerath et al., arXiv:1707.06027, 2017)."]}, "run_times": {"this_property": ["r²SCAN single point with electric field gradients (88 atoms, 32 k-points, spin-polarised): 86 s on 16 vCPUs (Intel Xeon).", "r²SCAN single point (88 atoms, 32 k-points, spin-polarised): 5.1 min on 16 vCPUs (AMD EPYC).", "Together these used 1.7 vCPU-hours."]}}